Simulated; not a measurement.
{"formula": "NiRhPdSn", "space_group": "I-4m2", "property": "Mössbauer parameters", "of": {"nucleus": "119Sn"}, "method": {"name": "r²SCAN", "program": "dft", "known_error": "In our tests its isomer shifts missed 27 measured ones by 0.12 mm/s on average, and its splittings were typically a quarter off, and too large for tin(II)."}, "notes": ["The parameters are for atoms at rest. Velocities are for the γ ray of 23.87 keV. The splitting has the sign of eQVzz, for the excited level's tabulated quadrupole moment Q of −132 mb (Stone, IAEA, INDC(NDS)-0833, 2021).", "The hyperfine field rests on the calculated magnetic order, leaves out its orbital and dipolar parts, and isn't given as a value. At Sb in Pd₂MnSb it was 15% too large (Phys. Rev. C 13, OSTI 7362589).", "The isomer shift is against CaSnO₃ or SnO₂, from the density at the nucleus by a straight line that is fitted to the measured shifts of 27 sites. How well it ranks similar crystals hasn't been tested.", "Spin–orbit coupling is left out, which can move the gradients at and beside Sn. In our tests it moved some heavy elements' by next to nothing, and Bi's in Bi₂Se₃ by over half.", "The gradients are those of the magnetic state, whose order, uneven filling of the orbitals or slight distortion can give a site a gradient or an asymmetry that the structure's symmetry forbids.", "The remaining notes are on the crystal's structure and ground state.", "r²SCAN can give a metal moments that are too large, or that the real one lacks, and can choose the wrong order."], "caution": "The crystal's structure or ground state is in some doubt; see the notes after the results.", "structure": {"cell": {"a": 4.076, "c": 7.103}, "sites": [["Ni", "2a", 0, 0, 0], ["Rh", "2c", 0, 0.5, 0.25], ["Pd", "2d", 0, 0.5, 0.75], ["Sn", "2b", 0, 0, 0.5]], "relaxed_in": "r²SCAN", "starting_structure": "a calculated one from the Alexandria database"}, "values": {"sites": {"Sn": {"isomer_shift_mm_per_s": 1.36, "quadrupole_splitting_mm_per_s": 0.36, "Vzz_1e21_V_per_m2": -4.28, "asymmetry": 0.19, "Vzz_axis": "at 45° to its shortest bond (to Rh)", "contact_hyperfine_field_T": null}}}, "ground_state": {"method": "r²SCAN", "program": "dft", "energy_above_hull_meV_per_atom": 55, "magnetic_order": "antiferromagnetic", "kind_of_order_is_decided_in_this_method": false}, "notes_on_the_results": {"notes": ["At Sn the calculation gives a contact hyperfine field of size 3.7 T.", "By Löwdin's projections, Sn's valence shell holds 1.34 s and 2.84 p electrons, of which the p orbital along the axis of Vzz holds 0.97 electrons, and the two across it 0.93 each on average. These counts move charge from anions to cations, so they compare only between sites with like neighbours, and to about 0.03 electron. In our tests an imbalance of under 0.2 electron followed the gradient poorly. In a few test crystals an s electron was worth about +3.6 mm/s of shift, and a p electron −0.4.", "The remaining notes are on the crystal's structure and ground state.", "The magnetic order is undecided, since the lowest states are too close to rank with confidence.", "In its magnetic order, a distortion strains the crystal by up to 0.3% and shifts atoms by up to 0.02 Å, which is averaged out in the structure that is given."]}, "run_times": {"this_property": ["r²SCAN single point with electric field gradients, 2 runs (8 atoms, spin-polarised): 2.5 min (1,620 k-points) and 4.0 min (3,136 k-points) on 16 vCPUs (AMD EPYC).", "r²SCAN single point (8 atoms, 800 k-points, spin-polarised): 81 s on 16 vCPUs (AMD EPYC).", "Together these used 2.1 vCPU-hours."]}}